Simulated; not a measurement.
{"formula": "LiYGe2O6", "space_group": "C2/c", "property": "Bader charges", "method": {"name": "r²SCAN, with Bader's analysis of the density", "program": "our DFT code", "known_error": "In our tests on over 100 crystals, our DFT code's and VASP's mean charges of an element differed by 0.01 e in the median, and by about 0.3 e at most, in perchlorates, where our DFT code's match a calculation with all the electrons."}, "notes": ["Sites are numbered by element in the order of the structure's list, and are given only where an element's atoms differ by 0.05 e or more.", "A Bader charge is not an oxidation state: in a salt it's usually smaller, and in an alloy it also counts how the atoms share the space.", "Our own script averages the atoms' charges, and gives any maximum of the density on a bond between two like atoms of a non-metal or metalloid to those atoms.", "The remaining notes are on the crystal's structure and ground state.", "The gap in r²SCAN is typically 20 to 30% too narrow, by our tests."], "structure": {"cell": {"a": 10.124, "b": 9.638, "c": 5.657, "beta": 110.3}, "sites": [["Li", "4e", 0, 0.2271, 0.25], ["Y", "4e", 0, 0.8862, 0.25], ["Ge", "8f", 0.1936, 0.4164, 0.7091], ["O", "8f", 0.1193, 0.2577, 0.6025], ["O", "8f", 0.1209, 0.0787, 0.1643], ["O", "8f", 0.1388, 0.4584, 0.9671]], "relaxed_in": "r²SCAN", "starting_structure": "a calculated one from the Alexandria database"}, "values": {"mean_charges_e": {"Li": 0.91, "Y": 2.28, "Ge": 2.5, "O": -1.36}, "charges_of_unlike_sites_e": {"O1": -1.37, "O2": -1.41, "O3": -1.32}, "mean_basin_volumes_Å3": {"Li": 3.4, "Y": 12.6, "Ge": 7.8, "O": 16.3}}, "ground_state": {"method": "r²SCAN", "program": "our DFT code", "energy_above_hull_meV_per_atom": 43, "magnetic_order": "none"}, "run_times": {"this_property": ["Our DFT code, r²SCAN single point with Bader charges (20 atoms, 168 k-points): 20 s on 16 vCPUs (Intel Xeon)."]}}